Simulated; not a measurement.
{"title": "CH₃• taking H from (*C)₂(*CH)CH, on diamond(100)-(2×1), with one H on each dimer atom", "sort": "abstraction by a radical", "process": "chemical etching, by neutral molecules or atoms in a vacuum, with no ions, light or solvent", "equation": "(*C)₂(*CH)CH + CH₃(g) → (*C)₂(*CH)C• + CH₄(g)", "notation": "A star marks an atom that is bound to the rest of the solid, a dot a dangling bond, and (g) one molecule or atom in the gas.", "surface": "diamond(100)-(2×1), with one H on each dimer atom.", "molecules": ["CH₃, methyl radical"], "series": [{"series": "A radical takes an atom from the surface (the surface: diamond(100)-(2×1), with one H on each dimer atom; the site: 1; the bond: to H; the atom's end groups: H; the atom's bonds to the solid: 3)", "what_changes": "the etchant", "here": "CH₃"}, {"series": "A radical takes an atom from the surface (the etchant: CH₃; the atom's end groups: H; the atom's bonds to the solid: 3; the kind of bond: an end group's)", "what_changes": "the surface and its site", "here": "diamond(100)-(2×1), with one H on each dimer atom; site 1; (*C)₂(*CH)CH; bond to H"}], "method": {"slab": "The slab was cut from the bulk crystal, with 8 atomic layers and a back of H-ended dimers. The lowest 3 layers and their H are held. For this record DFT relaxed all but the 64 held atoms of the slab's 160 (C₁₂₈H₃₂), in a periodic cell of 10.06 by 10.06 Å at 90° (1.01 nm²) that is 25 Å high. The cell's sides and the held atoms' places were set beforehand, with our DFT code, another plane-wave PAW code.", "dft": "Plane-wave PAW DFT in VASP 6.6.1, with a cutoff of 500 eV, a 2×2 mesh of k-points shifted from Γ by 0.5 and 0.5 of a step, Gaussian smearing of 0.01 eV and a dipole correction. Each gas is one molecule in a box, at the same cutoff. The PAW datasets are VASP's C_GW_new and H_GW, whose projectors are applied in real space on slabs. Structures were converged on r²SCAN+rVV10's own forces, to 0.03 eV/Å unless a doubt says otherwise, by our optimiser, in which a learned potential only chooses the next point. Each energy is then a single point from a fresh start, with its total moment held at a whole number. Where a closed shell on a slab had orbitals that polarise easily, or a narrow gap, a start with opposed moments was tried too, and a triplet if that won, if the gap was narrow or, in r²SCAN+rVV10, if one atom had filled and empty levels close together. A molecule with a small gap was tried at other total moments. Other methods began from r²SCAN+rVV10's moments, and on a slab kept an open shell's total. The lowest state is given, and that search can miss a lower one. The values in HSE06-D3(BJ), rev-vdW-DF2 and RPBE are such single points on r²SCAN+rVV10's structures, and not those methods' own minima or saddles. RPBE has no dispersion term, so can put a state that dispersion binds, as it does a large adsorbed molecule, far too high. Short launches in RPBE start each run, seed its spins, and print the charges of r²SCAN+rVV10's orbitals, which they then hold still. Their energies and forces, of which VASP can warn, aren't used. HSE06's exact exchange is on VASP's coarser grid (PRECFOCK = Fast), which by an estimate puts about 1% of such cases off by 0.02 to 0.05 eV, or over 10% of a small value.", "search": "Paths were searched with the potential PET-MAD (PET-MAD-S 1.6, learned from r²SCAN without spin), with D3(BJ) added. From 1 choice of reacting atoms it relaxed 80 poses with the bonds half made, tried to climb from 10 of them to saddles, and drove the bonds from 10 other starts, and found 10 paths, repeats included. 2 of the lowest paths were then tried in DFT. The record gives one that runs downhill from the gas if there is one, and otherwise the lowest, preferring those without side reactions. Each saddle has a negative curvature in DFT, and was followed down on both sides. A lower path, or another reaction altogether, may exist. Any barrier between the gas and the path's start wasn't searched for in DFT. Beside those counts, a second search from 28 new starts, with another learned potential, offered DFT one further path. The lowest product was also sought by a second search, from new starts.", "clusters": "A value “on a cluster” is the slab's in HSE06-D3(BJ), plus the named method's less HSE06-D3(BJ)'s on C5H13, which is cut from each structure around the reacting atoms, with H on its 8 cut bonds. A gas is its own cluster. Those runs are PySCF's, all-electron and scalar-relativistic (X2C), with density fitting and no counterpoise correction. The functionals are in x2c-TZVPPall with added diffuse functions, and the VV10 and rVV10 terms are evaluated on densities that were converged without them. CCSD(T) is on restricted Hartree–Fock orbitals in x2c-TZVPPall, with a frozen core, and without the empty natural orbitals that MP2 and HSE06 hardly fill. MP2 adds those orbitals and the step to x2c-QZVPPall with diffuse functions, without extrapolating. Whatever the cluster leaves out, such as most of a molecule's binding by dispersion, stays the hybrid's. As a test of the cut, the change from r²SCAN+rVV10 to HSE06-D3(BJ) in the barrier differs by 0.02 eV between cluster and slab, or 4% of that value. In six steps of deposition, ωB97M-V's values on a cluster lay a mean 0.07 eV (6%) from its values on the whole slab in our DFT code, mostly binding more, and 0.19 eV (25%) for one adsorption.", "zero_point_terms": "They are harmonic, from the vibrations of 10 atoms at and around the reacting bonds, with all the others held. DFT's are from central differences of 0.03 Å, which soften the turning of an X–H, so that a free H₂'s or HF's reads up to about 200i cm⁻¹. "}, "known_errors": ["For five abstractions of H from silanes and germane by H or Br atoms in the gas, whose measured activation energies are 0.03 to 0.22 eV, r²SCAN+rVV10 and HSE06-D3(BJ) gave no barrier, and CCSD(T) on r²SCAN+rVV10's paths was 67% too low, so all missed our mark. These checks, and any counts of repeated searches, are from calculations in our DFT code, another code. The quickest 26 of 28 steps that were searched afresh in both codes had the same sort of outcome, though in one a search found only a part of the path. Their r²SCAN+rVV10 barriers and other energies differed by a mean 0.018 eV (under 2%), and by at most 0.05 eV but for two reaction energies (0.13 and 0.28 eV), whose searches probably found different products. The other 2 weren't compared.", "In a random 44 steps with a whole barrier, a harder search from another seed moved that by a mean 0.04 eV (3%), and lowered no highest saddle by over 0.05 eV, but in two it found only a barrier 0.3 or 0.5 eV (5 or 48%) higher. Of eight with a partial or stray path, it lowered one by 1.05 eV (75% of those barriers' mean). Of 11 with no barrier, it gave a saddle in one. ", "Energies are electronic ones, extrapolated to no smearing, with no zero-point, thermal or entropy terms and no spin–orbit coupling. They hold for this slab and coverage, and the slab's size wasn't varied for this case."], "doubts": ["Semilocal DFT spreads an unpaired electron too widely, which usually lowers a radical's barriers, and can remove them."], "reacting_bonds": {"mechanism_searched": "The radical takes H from C, and leaves with it.", "site_and_mechanism": "directly", "bonds_to_form": ["C161–H145"], "bonds_to_break": ["C113–H145"]}, "outcome": "One saddle was found on the path.", "values": [{"quantity": "barrier", "definition": "The energy of the saddle less that of intermediate 1.", "eV": {"r²SCAN+rVV10": 0.42, "CCSD(T) on a cluster": 0.65, "HSE06-D3(BJ)": 0.45, "rev-vdW-DF2": 0.3, "RPBE": 0.51, "ωB97M-V on a cluster": 0.62}, "agreement": "The slab's 3 methods with dispersion span 0.15 eV, or 36% of r²SCAN+rVV10's value.", "zero_point_term_to_add_eV": {"r²SCAN+rVV10": -0.06}}, {"quantity": "saddle's energy from the gas", "definition": "The energy of the saddle less that of the reactants apart. It's negative where the saddle lies below the gas's level.", "eV": {"r²SCAN+rVV10": 0.3, "CCSD(T) on a cluster": 0.53, "HSE06-D3(BJ)": 0.33, "rev-vdW-DF2": 0.18, "RPBE": 0.53, "ωB97M-V on a cluster": 0.5}, "agreement": "The slab's 3 methods with dispersion agree on the sign, and span 0.15 eV, or 50% of r²SCAN+rVV10's value. RPBE, without dispersion, has the same sign as r²SCAN+rVV10.", "zero_point_term_to_add_eV": {"r²SCAN+rVV10": -0.05}}, {"quantity": "reverse barrier", "definition": "The energy of the saddle less that of the path's end.", "eV": {"r²SCAN+rVV10": 0.54, "CCSD(T) on a cluster": 0.67, "HSE06-D3(BJ)": 0.58, "rev-vdW-DF2": 0.46, "RPBE": 0.69, "ωB97M-V on a cluster": 0.68}, "agreement": "The slab's 3 methods with dispersion span 0.12 eV, or 22% of r²SCAN+rVV10's value.", "zero_point_term_to_add_eV": {"r²SCAN+rVV10": -0.13}}, {"quantity": "adsorption energy", "definition": "The energy of intermediate 1 less that of the reactants apart. It's negative where the gas binds, before it reacts. Only places near the reacting sites were searched.", "eV": {"r²SCAN+rVV10": -0.12, "CCSD(T) on a cluster": -0.11, "HSE06-D3(BJ)": -0.13, "rev-vdW-DF2": -0.12, "RPBE": 0.02, "ωB97M-V on a cluster": -0.11}, "agreement": "The slab's 3 methods with dispersion agree on the sign, and span 0.01 eV, or 8% of r²SCAN+rVV10's value.", "zero_point_term_to_add_eV": {"r²SCAN+rVV10": 0.02}}, {"quantity": "reaction energy", "definition": "The energy of the products apart less that of the reactants apart. It's negative where the step releases energy. The surface after was relaxed from this path's end, and may not be in its lowest form.", "eV": {"r²SCAN+rVV10": -0.1, "CCSD(T) on a cluster": 0.0, "HSE06-D3(BJ)": -0.1, "rev-vdW-DF2": -0.14, "RPBE": -0.22, "ωB97M-V on a cluster": -0.04}, "agreement": "The slab's 3 methods with dispersion agree on the sign, and span 0.04 eV. RPBE, without dispersion, has the same sign as r²SCAN+rVV10.", "zero_point_term_to_add_eV": {"r²SCAN+rVV10": 0.06}}, {"quantity": "reaction energy before anything leaves", "definition": "The energy of the path's end less that of the reactants apart.", "eV": {"r²SCAN+rVV10": -0.24, "CCSD(T) on a cluster": -0.14, "HSE06-D3(BJ)": -0.26, "rev-vdW-DF2": -0.28, "RPBE": -0.15, "ωB97M-V on a cluster": -0.18}, "agreement": "The slab's 3 methods with dispersion agree on the sign, and span 0.04 eV, or 17% of r²SCAN+rVV10's value. RPBE, without dispersion, has the same sign as r²SCAN+rVV10.", "zero_point_term_to_add_eV": {"r²SCAN+rVV10": 0.08}}, {"quantity": "desorption energy of what leaves", "definition": "The energy of the products apart less that of the path's end. It includes the surface's relaxation afterwards, and no barrier to it was searched for.", "eV": {"r²SCAN+rVV10": 0.14, "CCSD(T) on a cluster": 0.14, "HSE06-D3(BJ)": 0.15, "rev-vdW-DF2": 0.14, "RPBE": -0.06, "ωB97M-V on a cluster": 0.14}, "agreement": "The slab's 3 methods with dispersion agree on the sign, and span 0.01 eV, or 7% of r²SCAN+rVV10's value. RPBE, without dispersion, has the opposite sign to r²SCAN+rVV10.", "zero_point_term_to_add_eV": {"r²SCAN+rVV10": -0.02}}], "rate_constants": {"about": "log₁₀ of rates in s⁻¹ over one saddle at one site, by harmonic transition-state theory. Each takes its method's energies, and r²SCAN+rVV10's quantum vibrations of the atoms that the zero-point terms cover, with those under 50 cm⁻¹ raised to that. The spread is that of the methods with dispersion. It isn't the whole error, since tunnelling, other paths, anharmonic motion and the other atoms' entropy are left out. None is given where a barrier is too low for the theory, or from a molecule that the method binds by under 3kT. They haven't been checked against measurements, and aren't rates of growth or etching.", "tables": [{"of": "From the gas over the saddle. It's for a free site and an ideal gas at 1 Torr, and holds while adsorbed molecules mostly desorb again. None is given where they would mostly fill the site.", "rates": [{"celsius": 25, "log10_per_second": {"r²SCAN+rVV10": -0.9, "CCSD(T) on a cluster": -4.8, "HSE06-D3(BJ)": -1.3, "rev-vdW-DF2": 1.2, "RPBE": -4.8, "ωB97M-V on a cluster": -4.3}, "spread_in_decades": 6.0}, {"celsius": 250, "log10_per_second": {"r²SCAN+rVV10": 1.1, "CCSD(T) on a cluster": -1.2, "HSE06-D3(BJ)": 0.8, "rev-vdW-DF2": 2.3, "RPBE": -1.1, "ωB97M-V on a cluster": -0.9}, "spread_in_decades": 3.5}, {"celsius": 600, "log10_per_second": {"r²SCAN+rVV10": 2.3, "CCSD(T) on a cluster": 1.0, "HSE06-D3(BJ)": 2.2, "rev-vdW-DF2": 3.0, "RPBE": 1.0, "ωB97M-V on a cluster": 1.1}, "spread_in_decades": 2.0}]}, {"of": "From intermediate 1 over the saddle. The molecule can desorb instead, so this doesn't rank gases by how readily they react.", "rates": [{"celsius": 25, "log10_per_second": {"r²SCAN+rVV10": 5.1, "CCSD(T) on a cluster": 1.2, "HSE06-D3(BJ)": 4.5, "rev-vdW-DF2": 7.1, "RPBE": null, "ωB97M-V on a cluster": 1.7}, "spread_in_decades": 5.9}]}, {"of": "Backwards from the path's end over the saddle. The molecule can desorb instead, so this doesn't rank gases by how readily they react.", "rates": [{"celsius": 25, "log10_per_second": {"r²SCAN+rVV10": 4.2, "CCSD(T) on a cluster": 2.0, "HSE06-D3(BJ)": 3.6, "rev-vdW-DF2": 5.7, "RPBE": null, "ωB97M-V on a cluster": 1.9}, "spread_in_decades": 3.8}, {"celsius": 250, "log10_per_second": {"r²SCAN+rVV10": null, "CCSD(T) on a cluster": null, "HSE06-D3(BJ)": 6.7, "rev-vdW-DF2": null, "RPBE": null, "ωB97M-V on a cluster": null}}]}]}, "notes": ["Where two minima follow each other on the path, the saddle between them wasn't located. They can differ in conformation or in bonding.", "A separate search over sites and conformers found no product of this equation alone that lies more than 0.05 eV below this path's.", "In the potential, 10 of the 10 paths that were found reached the product with no saddle."], "states": {"about": "All of these are r²SCAN+rVV10's, unless a key names another method. An atom's number is its place in the cell, and a bonded neighbour is any atom within about 1.3 times the sum of the covalent radii, which at a saddle can be a mere contact. Energies count from the surface before the step, with any arriving gas far away. An imaginary wavenumber is from DFT's curvature along a direction that the optimiser's model gave, so its size is roughly a lower limit. Stiff vibrations are the harmonic ones above 1300 cm⁻¹, of the atoms around the reacting bonds alone. An atom's moment is that within its Voronoi cell. A slab's gap and edges are those of the whole thin slab at its k-points, surface states and underside included, so they aren't the material's own. Those points omit Γ, so they can overstate even the slab's gap, and serve only to compare states. Where a molecule has no bound empty level, its LUMO is a state of its box. The dipole is the whole cell's, and is positive where its positive end is on top. Bader's charges are from VASP's smooth valence density, in basins that critic2 found, and in tests lay up to 0.23 e from those of our DFT code (about 6% of Si's, and 10% of H's). ", "in_order": [{"state": "the surface before the step", "is": "a minimum", "lengths_Å": {"C113–H145": 1.1}, "stiff_vibrations_per_cm": [3018, 3030], "bonded_neighbours_Å": {"C113": "H145 1.10, C98 1.54, C102 1.54, C116 1.62", "H145": "C113 1.10"}, "bader_charges_e": {"C113": 0.03, "H145": -0.04}, "gap_eV": {"r²SCAN+rVV10": 4.36, "HSE06-D3(BJ)": 4.62}, "band_edges_from_the_vacuum_eV": {"r²SCAN+rVV10": {"highest_filled": -4.66, "lowest_empty": -0.3}, "HSE06-D3(BJ)": {"highest_filled": -5.11, "lowest_empty": -0.49}}, "dipole_e_Å": 0.0}, {"state": "the arriving gas", "is": "a molecule of CH₃", "stiff_vibrations_per_cm": [1392, 1396, 3106, 3292, 3296], "bonded_neighbours_Å": {"C161": "H164 1.08, H163 1.08, H162 1.08"}, "bader_charges_e": {"C161": -0.15}, "moments_muB": {"molecule": 1.0, "C161": 0.73}, "homo_lumo_gap_eV": {"r²SCAN+rVV10": 3.83, "HSE06-D3(BJ)": 4.4}}, {"state": "the path's start", "is": "a minimum", "energy_eV": -0.12, "lengths_Å": {"C161–H145": 2.65, "C113–H145": 1.1}}, {"state": "intermediate 1", "is": "a minimum", "energy_eV": -0.12, "lengths_Å": {"C161–H145": 2.75, "C113–H145": 1.1}, "stiff_vibrations_per_cm": [1387, 1388, 3011, 3023, 3097, 3281, 3284], "bonded_neighbours_Å": {"C113": "H145 1.10, C102 1.54, C98 1.54, C116 1.62", "H145": "C113 1.10", "C161": "H164 1.08, H162 1.08, H163 1.08"}, "bader_charges_e": {"C113": 0.03, "H145": -0.03, "C161": -0.17}, "moments_muB": {"cell": 1.0, "C161": 0.71}, "gap_eV": {"r²SCAN+rVV10": 2.41, "HSE06-D3(BJ)": 3.01}, "dipole_e_Å": 0.0}, {"state": "the saddle", "is": "a saddle", "energy_eV": 0.3, "lengths_Å": {"C161–H145": 1.39, "C113–H145": 1.32}, "angles_deg": {"C113–H145–C161": 174}, "imaginary_wavenumber_per_cm": 1502, "stiff_vibrations_per_cm": [1324, 1348, 1421, 1424, 3015, 3049, 3184, 3187], "bonded_neighbours_Å": {"C113": "H145 1.32, C98 1.52, C102 1.52, C116 1.61", "H145": "C113 1.32, C161 1.39", "C161": "H164 1.09, H163 1.09, H162 1.09, H145 1.39"}, "bader_charges_e": {"C113": -0.09, "H145": 0.14, "C161": -0.13}, "moments_muB": {"cell": 1.0, "C113": 0.34, "C161": 0.34}, "gap_eV": {"r²SCAN+rVV10": 1.92, "HSE06-D3(BJ)": 2.69}, "dipole_e_Å": -0.09}, {"state": "the path's end", "is": "a minimum", "energy_eV": -0.24, "lengths_Å": {"C161–H145": 1.09, "C113–H145": 2.58}, "bonded_neighbours_Å": {"C113": "C102 1.50, C98 1.50, C116 1.59", "H145": "C161 1.09", "C161": "H164 1.09, H162 1.09, H163 1.09, H145 1.09"}, "bader_charges_e": {"C113": -0.08, "H145": -0.01, "C161": 0.15}, "moments_muB": {"cell": 1.0, "C113": 0.73}, "gap_eV": {"r²SCAN+rVV10": 2.55, "HSE06-D3(BJ)": 3.29}, "dipole_e_Å": -0.09}, {"state": "the surface after the step", "is": "a minimum", "stiff_vibrations_per_cm": [3019], "bonded_neighbours_Å": {"C113": "C98 1.50, C102 1.51, C116 1.59"}, "bader_charges_e": {"C113": -0.09}, "moments_muB": {"cell": 1.0, "C113": 0.76}, "gap_eV": {"r²SCAN+rVV10": 2.6, "HSE06-D3(BJ)": 3.33}, "band_edges_from_the_vacuum_eV": {"r²SCAN+rVV10": {"highest_filled": -4.33, "lowest_empty": -1.73}, "HSE06-D3(BJ)": {"highest_filled": -4.79, "lowest_empty": -1.46}}, "dipole_e_Å": -0.08}, {"state": "the leaving gas", "is": "a molecule of CH₄", "lengths_Å": {"C161–H145": 1.09}, "bonded_neighbours_Å": {"H145": "C161 1.09", "C161": "H162 1.09, H163 1.09, H145 1.09, H164 1.09"}, "bader_charges_e": {"H145": -0.02, "C161": 0.11}, "homo_lumo_gap_eV": {"r²SCAN+rVV10": 9.68, "HSE06-D3(BJ)": 10.15}}]}, "structures": {"about": "Positions in Å of the reacting groups and the atoms that hold them, with the vacuum along +z. The minima and saddles are r²SCAN+rVV10's. The slab is periodic in its plane, so two bonded atoms may be printed a cell apart.", "the path's start": "C98 6.29 8.74 12.31; C102 8.80 8.74 12.31; C113 7.55 8.38 13.12; C116 7.55 6.76 13.10; H145 7.54 8.80 14.13; C161 6.95 8.97 16.71; H162 7.96 9.30 16.86; H163 6.13 9.68 16.79; H164 6.75 7.93 16.49", "the saddle": "C98 6.29 8.74 12.32; C102 8.80 8.74 12.32; C113 7.55 8.36 13.09; C116 7.55 6.76 13.10; H145 7.54 8.81 14.33; C161 7.52 9.14 15.68; H162 8.48 9.61 15.87; H163 6.67 9.81 15.80; H164 7.39 8.18 16.19", "the path's end": "C98 6.29 8.75 12.32; C102 8.80 8.75 12.32; C113 7.55 8.35 13.04; C116 7.55 6.76 13.10; H145 7.69 9.25 15.46; C161 7.76 9.78 16.41; H162 8.70 10.34 16.45; H163 6.93 10.47 16.51; H164 7.74 9.06 17.23"}, "run_times": ["search for the step's paths with the learned potential PET-MAD and D3(BJ) (164 atoms): 1,958 s on 16 vCPUs (AMD EPYC).", "starts for a second search with the learned potential PET-MAD and D3(BJ) (164 atoms): 290 s on 8 vCPUs (AMD EPYC).", "searches for saddles and their ends with a learned potential, and not DFT (164 atoms): 16 s on one shared H100.", "single points on a second search's paths with the learned potential PET-MAD and D3(BJ) (164 atoms): 34 s on 4 vCPUs (Intel Xeon).", "search for the lowest product with the learned potential PET-MAD and D3(BJ) (164 atoms): 231 s on 16 vCPUs (AMD EPYC).", "first guesses at the step's saddles with the learned potential PET-MAD and D3(BJ) (164 atoms): 328 s on 16 vCPUs (AMD EPYC).", "relaxations with a learned potential, and not DFT (159 atoms): 6 s on one shared H100.", "checks of the proposed structures with the learned potential PET-MAD and D3(BJ) (164 atoms): 42 s on 8 vCPUs (AMD EPYC).", "single points of a molecule or a capped cluster in HSE06-D3(BJ), ωB97M-V, r²SCAN+rVV10, in a triple-zeta basis, in PySCF, 7 runs (4 to 18 atoms): 13 to 175 s each on 8 vCPUs (AMD EPYC, Intel Xeon).", "CCSD(T) of a molecule or a capped cluster in a triple-zeta basis, with MP2 in a quadruple-zeta one, in PySCF, 4 runs (4 to 14 atoms): 8 to 132 s each on 8 vCPUs (AMD EPYC, Intel Xeon).", "CCSD(T) of a molecule or a capped cluster in a triple-zeta basis, with MP2 in a quadruple-zeta one, in PySCF, 3 runs (18 atoms): 360 to 393 s each on 16 vCPUs (AMD EPYC)."]}